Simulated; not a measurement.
{"formula": "PSe3Cl", "space_group": "P2_1", "property": "band gap", "method": {"name": "HSE06, without phonons or spin–orbit coupling, but for the values that name the coupling", "program": "dft", "known_error": "In our tests on 150 semiconductors to which it gave 1 to 4 eV, HSE06 missed the measured gap by 0.3 eV on average, and was up to about 1 eV too narrow in ionic ones."}, "notes": ["HSE06's band edges were sought on its k-mesh, at points where the ground state's bands lie at or near their edges, and where its own levels pointed to a narrower gap. So a place that symmetry doesn't fix is usually taken from those bands, and is only rough.", "Coordinates of k are in the reciprocal axes of the conventional cell."], "values": {"band_gap_eV": 2.56, "gap_type": "indirect", "valence_top_at": "near k = (0.29, 0.39, 0.23)", "conduction_bottom_at": "zone-boundary point k = (0.5, 0, 0)", "least_direct_gap_eV": 2.65, "least_direct_gap_at": "zone-boundary point k = (0.5, 0, 0)", "band_gap_with_spin_orbit_eV": 2.54}, "structure": {"cell": {"a": 6.958, "b": 6.286, "c": 6.805, "beta": 99.37}, "sites": [["P", "2a", 0.2333, 0, 0.1871], ["Se", "2a", 0.1578, 0.8652, 0.8787], ["Se", "2a", 0.1843, 0.3533, 0.1996], ["Se", "2a", 0.4744, 0.4362, 0.7196], ["Cl", "2a", 0.0361, 0.8725, 0.3495]], "relaxed_in": "r²SCAN+rVV10", "starting_structure": "a calculated one from the Alexandria database"}, "ground_state": {"method": "r²SCAN+rVV10", "program": "dft", "energy_above_hull_meV_per_atom": 29, "band_gap_eV": 1.92, "magnetic_order": "none"}, "notes_on_the_results": {"notes": ["The gap with spin–orbit coupling is HSE06's, less the 0.02 eV that the coupling takes from the gap in r²SCAN on this structure."]}, "run_times": {"this_property": ["HSE06 single point with band energies (10 atoms, 36 k-points, bands at 7 k-points): 35 s on 16 vCPUs (Intel Xeon).", "r²SCAN single point, 2 runs (10 atoms): 19 s (36 k-points) and 50 s (126 k-points) on 4 vCPUs (Intel Xeon).", "r²SCAN single point with band energies (10 atoms, 36 k-points, bands at 90 k-points): 16 s on 16 vCPUs (Intel Xeon).", "r²SCAN single point with band energies, 2 runs (10 atoms, 36 k-points): 25 s (bands at 15 k-points) and 31 s (bands at 26 k-points) on 4 vCPUs (Intel Xeon).", "r²SCAN+SOC single point with band energies (10 atoms, 36 k-points, with a search for the band edges over many further k-points): 58 s on 16 vCPUs (Intel Xeon).", "Together these used 37 vCPU-minutes.", "Of these, the runs added for a study of the band edges with spin–orbit coupling (methods run: r²SCAN, r²SCAN+SOC) used 28 vCPU-minutes.", "A calculation may also rest on runs that weren't added for it."]}}